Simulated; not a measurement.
{"formula": "V3Cr2Ga3", "space_group": "Imm2", "property": "plasma frequency and Fermi velocity", "method": {"name": "r²SCAN", "program": "The DFT code and BoltzTraP2 26.3.1", "known_error": "In our tests on 28 metals, its plasma frequencies missed the measured ones by 13% in the median and were mostly too high, most of all in the magnets Fe and FeSn, at 1.7 and 2.6 times the measured."}, "notes": ["BoltzTraP2 interpolated the bands from 777 irreducible k-points. The sums over the Fermi surface are at 300 K, without spin–orbit coupling. The plasma frequency is Drude's, unscreened. All electrons are taken to have one mean free path λ, which isn't calculated. Correlations that make electrons heavier are left out.", "These are the figures of the magnetic order that is given, and can change much with that order.", "The remaining notes are on the crystal's structure and ground state.", "r²SCAN puts the magnetic metals Cr, Fe and Co too low in energy beside many of their compounds, so one that has been made can seem unstable, most of all where that element is among its competing phases.", "r²SCAN can give a metal moments that are too large, or that the real one lacks, and can choose the wrong order.", "r²SCAN's large moments on V made several metals' volumes over 5% too large in our tests."], "structure": {"cell": {"a": 3.149, "b": 4.237, "c": 16.96}, "sites": [["V", "2a", 0, 0, 0], ["V", "2a", 0, 0, 0.2497], ["V", "2b", 0, 0.5, 0.111], ["Cr", "2b", 0, 0.5, 0.3793], ["Cr", "2b", 0, 0.5, 0.8621], ["Ga", "2a", 0, 0, 0.4831], ["Ga", "2a", 0, 0, 0.7515], ["Ga", "2b", 0, 0.5, 0.6257]], "relaxed_in": "r²SCAN", "starting_structure": "a calculated one from the Alexandria database"}, "values": {"plasma_frequency_eV": 1.77, "rms_fermi_velocity_1e5_m_per_s": 1.96, "resistivity_times_mean_free_path_1e-16_ohm_m2": 34.9, "lowest_plasma_frequency_eV": 0.52, "highest_plasma_frequency_eV": 2.68, "resistivity_times_mean_free_path_along_best_axis_1e-16_ohm_m2": 16.1, "resistivity_times_mean_free_path_along_worst_axis_1e-16_ohm_m2": 253, "spin_polarisation_of_current_percent": 56}, "ground_state": {"method": "r²SCAN", "program": "dft", "energy_above_hull_meV_per_atom": 84, "magnetic_order": "ferrimagnetic"}, "notes_on_the_results": {"notes": ["The plasma frequency is 2.68 eV along b, 1.39 along a and 0.52 along c, with a root mean square of 1.77.", "The resistivity times λ is 16.1 × 10⁻¹⁶ Ω m² along b, 49.6 along a and 253 along c, with a harmonic mean of 34.9.", "The mean plasma frequency is 1.56 eV for the majority spin and 0.83 eV for the minority spin, which add in squares. In these sums the two spins have 0.25 and 0.19 states per eV and atom, with root-mean-square velocities of 2.29 and 1.41 × 10⁵ m/s. With one relaxation time, the current's spin polarisation is 56%, in favour of the majority spin.", "The remaining notes are on the crystal's structure and ground state.", "The crystal's relaxation began in space group C2/m with 8 atoms in the primitive cell, and didn't keep that symmetry."]}, "run_times": {"this_property": ["r²SCAN single point with band energies, 5 runs (8 atoms, 960 k-points, spin-polarised): from 30 s (bands at 120 k-points) to 46 s (bands at 320 k-points) on 16 vCPUs (AMD EPYC), summing to 3.2 min.", "BoltzTraP2, band interpolation and Boltzmann transport, 3 runs (8 atoms, 8 bands): from 4 s (120 irreducible k-points) to 7 s (777 irreducible k-points) on 4 vCPUs (AMD EPYC), summing to 15 s.", "Together these used 52 vCPU-minutes."]}}